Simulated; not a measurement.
{"formula": "Na", "space_group": "Im-3m", "property": "relaxed structure and ground state", "method": {"name": "revPBE", "program": "dft", "in_general": "The crystal is relaxed with density functional theory in a plane-wave PAW code, using revPBE, a GGA functional, with spin. DFT starts from a learned potential's guess (PET-MAD or PET-OMat) where that lies near the starting structure, and from the starting structure too where the guess goes far. A few collinear magnetic orders are tried wherever a moment survives, and the relaxation keeps the starting symmetry unless such an order lowers it. All this is at 0 K, for perfectly ordered crystals, without zero-point energy, spin–orbit coupling, a Hubbard U or long-range dispersion forces."}, "structure": {"cell": {"a": 4.284}, "sites": [["Na", "2a", 0, 0, 0]], "relaxed_in": "revPBE", "starting_structure": "a measured one from the Crystallography Open Database", "before_relaxation": {"space_group": "Im-3m", "cell": {"a": 4.235}, "sites": [["Na", "2a", 0, 0, 0]]}}, "values": {"volume_Å3_per_atom": 39.32, "density_g_per_cm3": 0.97, "formation_energy_eV_per_atom": 0.0, "band_gap_eV": 0.0, "magnetic_order": "none"}, "measured": ["Measured at 78 K: a = 4.235 Å (Barrett, Acta Crystallographica, 1956; COD 9011002). The relaxed volume is 3.5% larger."], "notes_on_the_results": {"notes": ["Relaxed Na: space group Im-3m, 1 atom in the primitive cell, 39.32 Å³ per atom, 0.97 g/cm³", "Neighbours: Na has 8 Na at 3.71 Å [cube].", "Formation energy: 0.000 eV per atom, from bcc Na (space group Im-3m).", "Magnetism: no moments survive from a start with parallel spins. The first, coarse run had moments, which died in the relaxation.", "Band gap (revPBE): none, so it is a metal. The density of states at the Fermi level, averaged over about 0.1 eV, is 0.49 per eV per atom."]}, "run_times": {"this_calculation": ["revPBE single point (1 atom, 6×6×6 k-mesh, spin-polarised): 1 s on 4 vCPUs (AMD EPYC).", "revPBE relaxation, 3 runs (1 atom): from 5 s (18×18×18 k-mesh, 2 steps) to 14 s (14×14×14 k-mesh, spin-polarised, 5 steps) on 4 vCPUs, summing to 27 s.", "revPBE single point with band energies (1 atom, 11×11×11 k-mesh, bands at 198 k-points): 1 s on 4 vCPUs (AMD EPYC).", "Together these used 1.9 vCPU-minutes."]}}